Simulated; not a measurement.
{"formula": "SrAl12O19", "space_group": "P6_3mc", "property": "infrared spectrum", "method": {"name": "r²SCAN, from the harmonic vibrations at Γ and the Born charges", "program": "dft", "known_error": "In our tests of r²SCAN on 200 measured infrared and Raman lines of 41 crystals, half of the frequencies were within 1.6% and nine in ten within 7%, soft ones worst, but no intensity was compared with a measurement."}, "notes": ["By symmetry, the optical modes are 32E2, seen in Raman spectra alone; 24A1 + 31E1, seen in both Raman and infrared spectra; and 7A2 + 25B1 + 7B2, seen in neither.", "Only a few kinds of bond are examined in naming a mode's motion, so it may also stretch others.", "The lines are at their harmonic, transverse frequencies. Stability away from Γ wasn't calculated. Intensities are areas, averaged over directions and for a mole of the formula as it's written. A relative one has the largest as 100, and is null where symmetry forbids the line. Brackets give the direction of the field that is absorbed. Only the main shares of the kinetic energy are given.", "The remaining notes are on the crystal's structure and ground state.", "The gap in r²SCAN is typically 20 to 30% too narrow, by our tests."], "structure": {"cell": {"a": 5.567, "c": 22.023}, "sites": [["Sr", "2b", "1/3", "2/3", 0.0002], ["Al", "2a", 0, 0, 0.0132], ["Al", "2a", 0, 0, 0.2527], ["Al", "2b", "1/3", "2/3", 0.2807], ["Al", "2b", "1/3", "2/3", 0.4433], ["Al", "2b", "1/3", "2/3", 0.5621], ["Al", "2b", "1/3", "2/3", 0.7245], ["Al", "6c", 0.1676, 0.8324, 0.8612], ["Al", "6c", 0.1693, 0.8307, 0.1445], ["O", "2a", 0, 0, 0.1027], ["O", "2a", 0, 0, 0.3989], ["O", "2b", "1/3", "2/3", 0.1981], ["O", "2b", "1/3", "2/3", 0.8068], ["O", "6c", 0.1546, 0.8454, 0.7001], ["O", "6c", 0.1555, 0.8445, 0.3035], ["O", "6c", 0.1809, 0.8191, 0.5036], ["O", "6c", 0.4976, 0.5024, 0.1047], ["O", "6c", 0.4979, 0.5021, 0.9007]], "relaxed_in": "r²SCAN", "starting_structure": "a calculated one from the Alexandria database"}, "values": {"infrared_active_lines": 55, "strongest_line_cm-1": 626, "its_intensity_km_per_mol": 3376, "total_intensity_km_per_mol": 24961, "highest_polar_longitudinal_frequency_cm-1": 914, "lines": [{"frequency_cm-1": 73, "symmetry": "E2", "relative_intensity": null, "raman_active": true, "kinetic_energy": "Al 51%, O 48%"}, {"frequency_cm-1": 81, "symmetry": "E2", "relative_intensity": null, "raman_active": true, "kinetic_energy": "Sr 43%, Al 31%, O 26%"}, {"frequency_cm-1": 103, "symmetry": "B1", "relative_intensity": null, "raman_active": false, "kinetic_energy": "Al 45%, Sr 28%, O 27%"}, {"frequency_cm-1": 122, "symmetry": "E1 (⊥ c)", "relative_intensity": 6, "raman_active": true, "kinetic_energy": "Sr 79%"}, {"frequency_cm-1": 129, "symmetry": "A1 (∥ c)", "relative_intensity": 0, "raman_active": true, "kinetic_energy": "Sr 75%, Al 20%"}, {"frequency_cm-1": 132, "symmetry": "B1", "relative_intensity": null, "raman_active": false, "kinetic_energy": "Sr 60%, O 20%, Al 19%"}, {"frequency_cm-1": 140, "symmetry": "E1 (⊥ c)", "relative_intensity": 0, "raman_active": true, "kinetic_energy": "Al 53%, O 47%"}, {"frequency_cm-1": 142, "symmetry": "E2", "relative_intensity": null, "raman_active": true, "kinetic_energy": "Sr 53%, Al 24%, O 23%"}, {"frequency_cm-1": 174, "symmetry": "B1", "relative_intensity": null, "raman_active": false, "kinetic_energy": "Al 58%, O 37%"}, {"frequency_cm-1": 191, "symmetry": "A1 (∥ c)", "relative_intensity": 21, "raman_active": true, "kinetic_energy": "Al 66%, O 23%"}, {"frequency_cm-1": 201, "symmetry": "A2", "relative_intensity": null, "raman_active": false, "kinetic_energy": "O 68%, Al 32%"}, {"frequency_cm-1": 203, "symmetry": "B2", "relative_intensity": null, "raman_active": false, "kinetic_energy": "O 69%, Al 31%"}, {"frequency_cm-1": 204, "symmetry": "E1 (⊥ c)", "relative_intensity": 0, "raman_active": true, "kinetic_energy": "O 47%, Al 47%"}, {"frequency_cm-1": 228, "symmetry": "E2", "relative_intensity": null, "raman_active": true, "kinetic_energy": "Al 51%, O 49%"}, {"frequency_cm-1": 233, "symmetry": "E2", "relative_intensity": null, "raman_active": true, "kinetic_energy": "O 64%, Al 35%"}, {"frequency_cm-1": 236, "symmetry": "B2", "relative_intensity": null, "raman_active": false, "kinetic_energy": "Al 69%, O 31%"}, {"frequency_cm-1": 240, "symmetry": "A2", "relative_intensity": null, "raman_active": false, "kinetic_energy": "Al 72%, O 28%"}, {"frequency_cm-1": 252, "symmetry": "E1 (⊥ c)", "relative_intensity": 0, "raman_active": true, "kinetic_energy": "O 67%, Al 33%"}, {"frequency_cm-1": 261, "symmetry": "B1", "relative_intensity": null, "raman_active": false, "kinetic_energy": "Al 79%, O 17%"}, {"frequency_cm-1": 266, "symmetry": "A2", "relative_intensity": null, "raman_active": false, "kinetic_energy": "O 57%, Al 43%"}, {"frequency_cm-1": 268, "symmetry": "B2", "relative_intensity": null, "raman_active": false, "kinetic_energy": "O 54%, Al 46%"}, {"frequency_cm-1": 279, "symmetry": "E2", "relative_intensity": null, "raman_active": true, "kinetic_energy": "Al 63%, O 37%"}, {"frequency_cm-1": 281, "symmetry": "A1 (∥ c)", "relative_intensity": 2, "raman_active": true, "kinetic_energy": "Al 60%, O 40%"}, {"frequency_cm-1": 285, "symmetry": "E1 (⊥ c)", "relative_intensity": 1, "raman_active": true, "kinetic_energy": "Al 55%, O 44%"}, {"frequency_cm-1": 292, "symmetry": "E2", "relative_intensity": null, "raman_active": true, "kinetic_energy": "Al 51%, O 48%"}, {"frequency_cm-1": 293, "symmetry": "E1 (⊥ c)", "relative_intensity": 8, "raman_active": true, "kinetic_energy": "Al 64%, O 36%"}, {"frequency_cm-1": 316, "symmetry": "B1", "relative_intensity": null, "raman_active": false, "kinetic_energy": "Al 69%, O 31%"}, {"frequency_cm-1": 318, "symmetry": "E2", "relative_intensity": null, "raman_active": true, "kinetic_energy": "Al 63%, O 37%"}, {"frequency_cm-1": 319, "symmetry": "E1 (⊥ c)", "relative_intensity": 0, "raman_active": true, "kinetic_energy": "Al 76%, O 24%"}, {"frequency_cm-1": 321, "symmetry": "A1 (∥ c)", "relative_intensity": 3, "raman_active": true, "kinetic_energy": "Al 67%, O 33%"}, {"frequency_cm-1": 325, "symmetry": "A1 (∥ c)", "relative_intensity": 1, "raman_active": true, "kinetic_energy": "Al 59%, O 41%"}, {"frequency_cm-1": 328, "symmetry": "E2", "relative_intensity": null, "raman_active": true, "kinetic_energy": "Al 53%, O 47%"}, {"frequency_cm-1": 330, "symmetry": "E1 (⊥ c)", "relative_intensity": 16, "raman_active": true, "kinetic_energy": "O 64%, Al 36%"}, {"frequency_cm-1": 330, "symmetry": "A2", "relative_intensity": null, "raman_active": false, "kinetic_energy": "O 94%"}, {"frequency_cm-1": 330, "symmetry": "B2", "relative_intensity": null, "raman_active": false, "kinetic_energy": "O 94%"}, {"frequency_cm-1": 337, "symmetry": "E2", "relative_intensity": null, "raman_active": true, "kinetic_energy": "Al 58%, O 42%"}, {"frequency_cm-1": 339, "symmetry": "E1 (⊥ c)", "relative_intensity": 4, "raman_active": true, "kinetic_energy": "O 51%, Al 49%"}, {"frequency_cm-1": 346, "symmetry": "E1 (⊥ c)", "relative_intensity": 2, "raman_active": true, "kinetic_energy": "Al 62%, O 38%"}, {"frequency_cm-1": 347, "symmetry": "A1 (∥ c)", "relative_intensity": 17, "raman_active": true, "kinetic_energy": "Al 69%, O 31%"}, {"frequency_cm-1": 347, "symmetry": "E2", "relative_intensity": null, "raman_active": true, "kinetic_energy": "O 75%, Al 25%"}, {"frequency_cm-1": 349, "symmetry": "B1", "relative_intensity": null, "raman_active": false, "kinetic_energy": "Al 69%, O 31%"}, {"frequency_cm-1": 350, "symmetry": "E1 (⊥ c)", "relative_intensity": 0, "raman_active": true, "kinetic_energy": "O 78%, Al 22%"}, {"frequency_cm-1": 361, "symmetry": "E2", "relative_intensity": null, "raman_active": true, "kinetic_energy": "O 55%, Al 45%"}, {"frequency_cm-1": 377, "symmetry": "E1 (⊥ c)", "relative_intensity": 24, "raman_active": true, "kinetic_energy": "O 71%, Al 29%"}, {"frequency_cm-1": 382, "symmetry": "E2", "relative_intensity": null, "raman_active": true, "kinetic_energy": "O 73%, Al 27%"}, {"frequency_cm-1": 386, "symmetry": "B1", "relative_intensity": null, "raman_active": false, "kinetic_energy": "Al 55%, O 45%"}, {"frequency_cm-1": 390, "symmetry": "E1 (⊥ c)", "relative_intensity": 58, "raman_active": true, "kinetic_energy": "Al 56%, O 44%"}, {"frequency_cm-1": 392, "symmetry": "E2", "relative_intensity": null, "raman_active": true, "kinetic_energy": "Al 53%, O 47%"}, {"frequency_cm-1": 394, "symmetry": "A2", "relative_intensity": null, "raman_active": false, "kinetic_energy": "O 99%"}, {"frequency_cm-1": 394, "symmetry": "B2", "relative_intensity": null, "raman_active": false, "kinetic_energy": "O 99%"}, {"frequency_cm-1": 425, "symmetry": "E2", "relative_intensity": null, "raman_active": true, "kinetic_energy": "O 64%, Al 36%"}, {"frequency_cm-1": 427, "symmetry": "E1 (⊥ c)", "relative_intensity": 0, "raman_active": true, "kinetic_energy": "O 83%, Al 17%"}, {"frequency_cm-1": 431, "symmetry": "A1 (∥ c)", "relative_intensity": 67, "raman_active": true, "kinetic_energy": "O 58%, Al 42%"}, {"frequency_cm-1": 438, "symmetry": "E2", "relative_intensity": null, "raman_active": true, "kinetic_energy": "O 57%, Al 43%"}, {"frequency_cm-1": 443, "symmetry": "B1", "relative_intensity": null, "raman_active": false, "kinetic_energy": "O 61%, Al 39%"}, {"frequency_cm-1": 448, "symmetry": "B1", "relative_intensity": null, "raman_active": false, "kinetic_energy": "O 76%, Al 24%"}, {"frequency_cm-1": 453, "symmetry": "A1 (∥ c)", "relative_intensity": 54, "raman_active": true, "kinetic_energy": "O 60%, Al 40%"}, {"frequency_cm-1": 455, "symmetry": "E1 (⊥ c)", "relative_intensity": 6, "raman_active": true, "kinetic_energy": "O 69%, Al 30%"}, {"frequency_cm-1": 455, "symmetry": "E2", "relative_intensity": null, "raman_active": true, "kinetic_energy": "O 72%, Al 27%"}, {"frequency_cm-1": 460, "symmetry": "E1 (⊥ c)", "relative_intensity": 5, "raman_active": true, "kinetic_energy": "O 59%, Al 41%"}, {"frequency_cm-1": 465, "symmetry": "E1 (⊥ c)", "relative_intensity": 36, "raman_active": true, "kinetic_energy": "O 56%, Al 44%"}, {"frequency_cm-1": 475, "symmetry": "A1 (∥ c)", "relative_intensity": 19, "raman_active": true, "kinetic_energy": "O 83%, Al 17%"}, {"frequency_cm-1": 488, "symmetry": "E2", "relative_intensity": null, "raman_active": true, "kinetic_energy": "O 62%, Al 38%"}, {"frequency_cm-1": 500, "symmetry": "B1", "relative_intensity": null, "raman_active": false, "kinetic_energy": "O 71%, Al 29%"}, {"frequency_cm-1": 506, "symmetry": "A1 (∥ c)", "relative_intensity": 2, "raman_active": true, "kinetic_energy": "O 55%, Al 45%"}, {"frequency_cm-1": 515, "symmetry": "E2", "relative_intensity": null, "raman_active": true, "kinetic_energy": "O 74%, Al 26%", "motion": "stretches Al–O"}, {"frequency_cm-1": 522, "symmetry": "E1 (⊥ c)", "relative_intensity": 0, "raman_active": true, "kinetic_energy": "O 73%, Al 27%"}, {"frequency_cm-1": 525, "symmetry": "E2", "relative_intensity": null, "raman_active": true, "kinetic_energy": "O 60%, Al 40%"}, {"frequency_cm-1": 528, "symmetry": "E1 (⊥ c)", "relative_intensity": 16, "raman_active": true, "kinetic_energy": "O 54%, Al 46%", "motion": "stretches Al–O"}, {"frequency_cm-1": 532, "symmetry": "A1 (∥ c)", "relative_intensity": 1, "raman_active": true, "kinetic_energy": "Al 62%, O 38%"}, {"frequency_cm-1": 545, "symmetry": "B1", "relative_intensity": null, "raman_active": false, "kinetic_energy": "Al 61%, O 39%"}, {"frequency_cm-1": 553, "symmetry": "E1 (⊥ c)", "relative_intensity": 8, "raman_active": true, "kinetic_energy": "O 72%, Al 28%"}, {"frequency_cm-1": 553, "symmetry": "E2", "relative_intensity": null, "raman_active": true, "kinetic_energy": "O 71%, Al 29%"}, {"frequency_cm-1": 563, "symmetry": "B1", "relative_intensity": null, "raman_active": false, "kinetic_energy": "O 52%, Al 48%", "motion": "stretches Al–O"}, {"frequency_cm-1": 568, "symmetry": "B1", "relative_intensity": null, "raman_active": false, "kinetic_energy": "O 62%, Al 38%", "motion": "stretches Al–O"}, {"frequency_cm-1": 569, "symmetry": "A1 (∥ c)", "relative_intensity": 2, "raman_active": true, "kinetic_energy": "O 52%, Al 48%", "motion": "stretches Al–O"}, {"frequency_cm-1": 571, "symmetry": "E1 (⊥ c)", "relative_intensity": 77, "raman_active": true, "kinetic_energy": "O 66%, Al 34%", "motion": "stretches Al–O"}, {"frequency_cm-1": 573, "symmetry": "E2", "relative_intensity": null, "raman_active": true, "kinetic_energy": "O 65%, Al 35%", "motion": "stretches Al–O"}, {"frequency_cm-1": 577, "symmetry": "A1 (∥ c)", "relative_intensity": 9, "raman_active": true, "kinetic_energy": "O 71%, Al 28%", "motion": "stretches Al–O"}, {"frequency_cm-1": 608, "symmetry": "E2", "relative_intensity": null, "raman_active": true, "kinetic_energy": "Al 53%, O 47%"}, {"frequency_cm-1": 610, "symmetry": "E1 (⊥ c)", "relative_intensity": 0, "raman_active": true, "kinetic_energy": "Al 53%, O 47%"}, {"frequency_cm-1": 620, "symmetry": "E1 (⊥ c)", "relative_intensity": 3, "raman_active": true, "kinetic_energy": "O 64%, Al 36%"}, {"frequency_cm-1": 623, "symmetry": "B2", "relative_intensity": null, "raman_active": false, "kinetic_energy": "O 77%, Al 23%", "motion": "stretches Al–O"}, {"frequency_cm-1": 623, "symmetry": "A2", "relative_intensity": null, "raman_active": false, "kinetic_energy": "O 77%, Al 23%", "motion": "stretches Al–O"}, {"frequency_cm-1": 623, "symmetry": "E2", "relative_intensity": null, "raman_active": true, "kinetic_energy": "O 62%, Al 38%"}, {"frequency_cm-1": 626, "symmetry": "E1 (⊥ c)", "relative_intensity": 100, "raman_active": true, "kinetic_energy": "O 67%, Al 33%", "motion": "stretches Al–O"}, {"frequency_cm-1": 626, "symmetry": "E2", "relative_intensity": null, "raman_active": true, "kinetic_energy": "O 66%, Al 34%", "motion": "stretches Al–O"}, {"frequency_cm-1": 629, "symmetry": "A2", "relative_intensity": null, "raman_active": false, "kinetic_energy": "O 76%, Al 24%", "motion": "stretches Al–O"}, {"frequency_cm-1": 629, "symmetry": "B2", "relative_intensity": null, "raman_active": false, "kinetic_energy": "O 76%, Al 24%", "motion": "stretches Al–O"}, {"frequency_cm-1": 633, "symmetry": "B1", "relative_intensity": null, "raman_active": false, "kinetic_energy": "O 83%, Al 16%"}, {"frequency_cm-1": 647, "symmetry": "A1 (∥ c)", "relative_intensity": 1, "raman_active": true, "kinetic_energy": "O 88%"}, {"frequency_cm-1": 655, "symmetry": "B1", "relative_intensity": null, "raman_active": false, "kinetic_energy": "O 68%, Al 31%", "motion": "stretches Al–O"}, {"frequency_cm-1": 662, "symmetry": "A1 (∥ c)", "relative_intensity": 0, "raman_active": true, "kinetic_energy": "Al 71%, O 29%", "motion": "stretches Al–O"}, {"frequency_cm-1": 667, "symmetry": "B1", "relative_intensity": null, "raman_active": false, "kinetic_energy": "Al 58%, O 42%", "motion": "stretches Al–O"}, {"frequency_cm-1": 673, "symmetry": "E1 (⊥ c)", "relative_intensity": 10, "raman_active": true, "kinetic_energy": "O 76%, Al 24%", "motion": "stretches Al–O"}, {"frequency_cm-1": 673, "symmetry": "E2", "relative_intensity": null, "raman_active": true, "kinetic_energy": "O 77%, Al 23%", "motion": "stretches Al–O"}, {"frequency_cm-1": 680, "symmetry": "A1 (∥ c)", "relative_intensity": 0, "raman_active": true, "kinetic_energy": "O 61%, Al 39%", "motion": "stretches Al–O"}, {"frequency_cm-1": 682, "symmetry": "E1 (⊥ c)", "relative_intensity": 10, "raman_active": true, "kinetic_energy": "O 74%, Al 26%", "motion": "stretches Al–O"}, {"frequency_cm-1": 683, "symmetry": "E2", "relative_intensity": null, "raman_active": true, "kinetic_energy": "O 71%, Al 29%", "motion": "stretches Al–O"}, {"frequency_cm-1": 685, "symmetry": "E2", "relative_intensity": null, "raman_active": true, "kinetic_energy": "O 78%, Al 22%", "motion": "stretches Al–O"}, {"frequency_cm-1": 687, "symmetry": "E1 (⊥ c)", "relative_intensity": 29, "raman_active": true, "kinetic_energy": "O 75%, Al 25%", "motion": "stretches Al–O"}, {"frequency_cm-1": 687, "symmetry": "B1", "relative_intensity": null, "raman_active": false, "kinetic_energy": "O 52%, Al 48%", "motion": "stretches Al–O"}, {"frequency_cm-1": 703, "symmetry": "B1", "relative_intensity": null, "raman_active": false, "kinetic_energy": "Al 82%, O 18%"}, {"frequency_cm-1": 704, "symmetry": "A1 (∥ c)", "relative_intensity": 3, "raman_active": true, "kinetic_energy": "Al 86%", "motion": "stretches Al–O"}, {"frequency_cm-1": 705, "symmetry": "E2", "relative_intensity": null, "raman_active": true, "kinetic_energy": "O 79%, Al 21%", "motion": "stretches Al–O"}, {"frequency_cm-1": 706, "symmetry": "E1 (⊥ c)", "relative_intensity": 23, "raman_active": true, "kinetic_energy": "O 78%, Al 22%", "motion": "stretches Al–O"}, {"frequency_cm-1": 730, "symmetry": "E2", "relative_intensity": null, "raman_active": true, "kinetic_energy": "O 81%, Al 19%", "motion": "stretches Al–O"}, {"frequency_cm-1": 731, "symmetry": "E1 (⊥ c)", "relative_intensity": 7, "raman_active": true, "kinetic_energy": "O 80%, Al 20%", "motion": "stretches Al–O"}, {"frequency_cm-1": 737, "symmetry": "E1 (⊥ c)", "relative_intensity": 14, "raman_active": true, "kinetic_energy": "O 83%, Al 17%", "motion": "stretches Al–O"}, {"frequency_cm-1": 739, "symmetry": "E2", "relative_intensity": null, "raman_active": true, "kinetic_energy": "O 81%, Al 19%", "motion": "stretches Al–O"}, {"frequency_cm-1": 747, "symmetry": "A1 (∥ c)", "relative_intensity": 40, "raman_active": true, "kinetic_energy": "O 67%, Al 33%", "motion": "stretches Al–O"}, {"frequency_cm-1": 760, "symmetry": "A1 (∥ c)", "relative_intensity": 0, "raman_active": true, "kinetic_energy": "O 86%", "motion": "stretches Al–O"}, {"frequency_cm-1": 761, "symmetry": "B1", "relative_intensity": null, "raman_active": false, "kinetic_energy": "O 87%", "motion": "stretches Al–O"}, {"frequency_cm-1": 761, "symmetry": "E2", "relative_intensity": null, "raman_active": true, "kinetic_energy": "O 61%, Al 39%", "motion": "stretches Al–O"}, {"frequency_cm-1": 762, "symmetry": "E1 (⊥ c)", "relative_intensity": 32, "raman_active": true, "kinetic_energy": "O 61%, Al 39%", "motion": "stretches Al–O"}, {"frequency_cm-1": 782, "symmetry": "A1 (∥ c)", "relative_intensity": 0, "raman_active": true, "kinetic_energy": "O 96%", "motion": "stretches Al–O"}, {"frequency_cm-1": 782, "symmetry": "B1", "relative_intensity": null, "raman_active": false, "kinetic_energy": "O 95%", "motion": "stretches Al–O"}, {"frequency_cm-1": 807, "symmetry": "A1 (∥ c)", "relative_intensity": 0, "raman_active": true, "kinetic_energy": "O 95%", "motion": "stretches Al–O"}, {"frequency_cm-1": 810, "symmetry": "B1", "relative_intensity": null, "raman_active": false, "kinetic_energy": "O 90%", "motion": "stretches Al–O"}, {"frequency_cm-1": 814, "symmetry": "B1", "relative_intensity": null, "raman_active": false, "kinetic_energy": "O 92%", "motion": "stretches Al–O"}, {"frequency_cm-1": 820, "symmetry": "A1 (∥ c)", "relative_intensity": 0, "raman_active": true, "kinetic_energy": "O 91%", "motion": "stretches Al–O"}, {"frequency_cm-1": 838, "symmetry": "A1 (∥ c)", "relative_intensity": 0, "raman_active": true, "kinetic_energy": "O 74%, Al 26%", "motion": "stretches Al–O"}, {"frequency_cm-1": 843, "symmetry": "B1", "relative_intensity": null, "raman_active": false, "kinetic_energy": "O 78%, Al 22%", "motion": "stretches Al–O"}, {"frequency_cm-1": 865, "symmetry": "B1", "relative_intensity": null, "raman_active": false, "kinetic_energy": "O 66%, Al 34%", "motion": "stretches Al–O"}, {"frequency_cm-1": 870, "symmetry": "A1 (∥ c)", "relative_intensity": 0, "raman_active": true, "kinetic_energy": "O 67%, Al 33%", "motion": "stretches Al–O"}, {"frequency_cm-1": 888, "symmetry": "B1", "relative_intensity": null, "raman_active": false, "kinetic_energy": "O 59%, Al 41%", "motion": "stretches Al–O"}]}, "ground_state": {"method": "r²SCAN", "program": "dft", "energy_above_hull_meV_per_atom": 0, "magnetic_order": "none"}, "notes_on_the_results": {"notes": ["The Born charges, as means over directions and each element's atoms, are 2.57 for Sr, 2.91 for Al and −1.97 for O. A line's dipole needn't follow from the mean Born charges, since their principal values run from −2.42 to −1.65 for O."]}, "run_times": {"this_property": ["r²SCAN DFPT Γ-point phonons, permittivity and Born charges with their ground state (64 atoms, 16 k-points, further k-points of its own for the field's response): 2.2 min on 16 vCPUs (AMD EPYC)."]}}